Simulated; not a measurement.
{"formula": "Ti3MoZn", "space_group": "Cmcm", "property": "relaxed structure and formation energy", "method": {"name": "r²SCAN", "program": "dft", "known_error": "On alloys and other crystals with few anions or none in our tests, it missed measured formation enthalpies by 0.05 eV per atom and volumes by 1.5% on average. Its competing phases and elements may have used any of our builds. Put on one zero, their energies agreed within 0.13 meV per atom in nine of ten, but about one magnetic run in fifty ended in another state."}, "notes": ["A learned potential took the relaxation's first steps, and DFT finished it. No distortion of lower symmetry was looked for, except any that an order of spins or orbitals brings, so the crystal may be unstable against one.", "The hull is built from a list of measured and predicted phases of these elements, in the same method. Most of those were relaxed by a learned potential and then loosely by DFT, which in a few left the potential's cell as it was.", "In our tests the cohesive energies of 22 transition metals missed by 0.4 eV per atom on average, and a compound carries its elements' errors in proportion.", "The states at the Fermi level are averaged over about 0.1 eV.", "A label such as Ti1 counts that element's sites, in the structure's order.", "The formation energy is relative to ω-Ti (lower in r²SCAN than its usual form), bcc Mo and hcp Zn.", "Our list of phases has no other structure of this formula, so none was compared."], "values": {"formation_energy_eV_per_atom": -0.142, "energy_above_hull_meV_per_atom": 29, "cohesive_energy_eV_per_atom": 4.37, "band_gap_eV": 0.0, "states_at_fermi_level_per_eV_per_atom": 0.75, "unenhanced_sommerfeld_coefficient_mJ_per_K2_per_mol_of_atoms": 1.76, "density_g_per_cm3": 6.42, "volume_Å3_per_atom": 15.77, "magnetic_order": "none", "dimensions_of_bonding": 3, "is_polar": false, "nearest_neighbours_Å": {"Ti–Mo": 2.7, "Ti–Zn": 2.7}, "neighbours": {"Ti1": "2 Zn at 2.73 Å, 2 Mo at 2.73 Å and 9 Ti (4 at 2.85, 4 at 3.07 and 1 at 3.27 Å)", "Ti2": "4 Zn at 2.70 Å, 4 Mo at 2.70 Å and 6 Ti (4 at 3.07, 1 at 3.25 and 1 at 3.27 Å)", "Ti3": "2 Mo at 2.72 Å, 2 Zn at 2.72 Å and 9 Ti at 2.85 to 3.25 Å", "Mo": "8 Ti (4 at 2.70, 2 at 2.72 and 2 at 2.73 Å) and 4 Zn at 3.07 Å", "Zn": "8 Ti (4 at 2.70, 2 at 2.72 and 2 at 2.73 Å) and 4 Mo at 3.07 Å"}, "lowest_mixture_of_other_formulas": [{"formula": "Ti2MoZn", "space_group": "P4/mmm", "share_of_atoms": 0.8, "formation_energy_eV_per_atom": -0.214, "structure_is_from": "OQMD"}, {"formula": "Ti", "share_of_atoms": 0.2}], "energy_above_that_mixture_meV_per_atom": 29}, "structure": {"cell": {"a": 4.337, "b": 16.748, "c": 4.342}, "sites": [["Ti", "4c", 0, 0.0549, 0.25], ["Ti", "4c", 0, 0.2499, 0.25], ["Ti", "4c", 0, 0.4442, 0.25], ["Mo", "4c", 0, 0.8461, 0.25], ["Zn", "4c", 0, 0.6541, 0.25]], "relaxed_in": "r²SCAN", "before_relaxation": {"source": "a calculated one from the Alexandria database", "space_group": "Cmcm", "cell": {"a": 4.353, "b": 16.795, "c": 4.365}, "sites": [["Ti", "4c", 0, 0.0543, 0.25], ["Ti", "4c", 0, 0.25, 0.25], ["Ti", "4c", 0, 0.4448, 0.25], ["Mo", "4c", 0, 0.8464, 0.25], ["Zn", "4c", 0, 0.6534, 0.25]]}}, "notes_on_the_results": {"notes": ["No lower state came from starting with parallel or opposed spins."]}, "run_times": {"relaxation_and_ground_state": ["The learned potential PET-MAD, first guess at the structure, which DFT may not use (10 atoms): 13 s on 4 vCPUs (AMD EPYC).", "r²SCAN single point, 11 runs (10 atoms): from 11 s (216 k-points, light settings) to 36 s (216 k-points, spin-polarised, light settings) on 4 vCPUs (AMD EPYC), summing to 4.1 min.", "r²SCAN single point, 2 runs (20 atoms, spin-polarised, light settings): 13 s (140 k-points) and 32 s (144 k-points) on 16 vCPUs (AMD EPYC).", "r²SCAN relaxation (10 atoms, 280 k-points, 6 steps): 14 s on 16 vCPUs (AMD EPYC).", "r²SCAN single point with band energies (10 atoms, 270 k-points, bands at 262 k-points): 14 s on 16 vCPUs (AMD EPYC).", "Together these used 37 vCPU-minutes."]}}